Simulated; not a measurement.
{"formula": "K2ZnSn2Se6", "space_group": "P4/ncc", "property": "relaxed structure and ground state", "method": {"name": "PBE", "program": "VASP 6.6.1", "in_general": "The crystal is relaxed with density functional theory in VASP, a plane-wave PAW code, using PBE, a GGA functional, with spin. DFT starts from a learned potential's guess (PET-MAD or PET-OMat) where that lies near the starting structure, and from the starting structure too where the guess goes far. A few collinear magnetic orders are tried wherever a moment survives, and the relaxation keeps the starting symmetry unless such an order lowers it. All this is at 0 K, for perfectly ordered crystals, without zero-point energy, spin–orbit coupling, a Hubbard U or long-range dispersion forces. VASP gives the energies, forces and stresses, and our own optimiser moves the atoms and the cell, with the stress corrected for the finite cutoff."}, "values": {"volume_Å3_per_atom": 32.32, "density_g_per_cm3": 3.99, "formation_energy_eV_per_atom": -0.732, "band_gap_eV": 1.54, "least_direct_gap_eV": 1.58, "magnetic_order": "none"}, "structure": {"origin_choice": 2, "cell": {"a": 8.458, "c": 19.88}, "sites": [["K", "4c", 0.25, 0.25, 0.0322], ["K", "4c", 0.25, 0.25, 0.3237], ["Zn", "4b", 0.75, 0.25, 0], ["Sn", "8e", 0.75, 0.25, 0.1614], ["Se", "8f", 0.0883, 0.9117, 0.25], ["Se", "16g", 0.074, 0.5984, 0.0807]], "relaxed_in": "PBE", "starting_structure": "a measured one from the Crystallography Open Database", "before_relaxation": {"space_group": "P4/ncc", "origin_choice": 2, "cell": {"a": 8.151, "c": 19.57}, "sites": [["K", "4c", 0.25, 0.25, 0.0252], ["K", "4c", 0.25, 0.25, 0.3234], ["Zn", "4b", 0.75, 0.25, 0], ["Sn", "8e", 0.75, 0.25, 0.1617], ["Se", "8f", 0.0853, 0.9147, 0.25], ["Se", "16g", 0.0711, 0.5924, 0.0815]]}}, "measured": ["Measured at an unlisted temperature: a = 8.151 Å and c = 19.570 Å (Zhou et al., Dalton Transactions, 2016; COD 7038846). The relaxed volume is 9.4% larger. In the measured cell, the relaxed fractional coordinates put every atom within 0.14 Å of its measured place."], "notes_on_the_results": {"notes": ["Relaxed K₂ZnSn₂Se₆: space group P4/ncc, 44 atoms in the primitive cell, 32.32 Å³ per atom, 3.99 g/cm³", "Neighbours: K1 has 8 Se (4 at 3.44 and 4 at 3.77 Å). K2 has 8 Se (4 at 3.49 and 4 at 3.57 Å). Zn has 4 Se at 2.54 Å [ZnSe₄ tetrahedron, angles 102 to 114°]. Sn has 4 Se (2 at 2.54 and 2 at 2.62 Å) [SnSe₄ tetrahedron, angles 95 to 118°]. Se1 has 2 Sn at 2.62 Å (85° apart) and 2 K at 3.49 Å. Se2 has 1 Sn at 2.54 Å, 1 Zn at 2.54 Å (Sn–Se–Zn 78°) and 3 K (1 at 3.44, 1 at 3.57 and 1 at 3.77 Å). The shortest Zn–Sn distance is 3.21 Å and Sn–Sn 3.52 Å.", "Formation energy: −0.732 eV per atom, from bcc K (space group Im-3m), hcp Zn (space group P6_3/mmc), grey Sn (space group Fd-3m) and trigonal Se (space group P3_121).", "Magnetism: no moments survive from a start with parallel spins.", "Band gap (PBE): 1.54 eV, indirect, from a point near k = (0.25, 0.25, 0) to Γ. At their nearest, the two edges' k-points lie 0.26 Å⁻¹ apart. The least direct gap is 1.58 eV, at Γ. Here k is in the reciprocal axes of the conventional cell."]}, "run_times": {"this_calculation": ["The learned potential PET-MAD, first guess at the structure, which DFT may not use (44 atoms): 12 s on 4 vCPUs (Intel Xeon).", "VASP, PBE single point, 2 runs (44 atoms): 5.6 min (9 k-points, spin-polarised, light settings) and 8.8 min (16 k-points) on 32 vCPUs (AMD EPYC).", "The learned potential PET-OMat, finite-difference Hessian to precondition DFT's relaxation (44 atoms): 9 s on 4 vCPUs (AMD EPYC).", "VASP, PBE relaxation (44 atoms, 9 k-points, 4 steps): 14 min on 32 vCPUs (AMD EPYC).", "VASP, PBE single point with band energies (44 atoms, 8 k-points, bands at 81 k-points): 75 min on 32 vCPUs (AMD EPYC).", "Together these used 55 vCPU-hours."]}}